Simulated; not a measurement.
{"formula": "CsCmW2O8", "space_group": "C2/c", "property": "relaxed structure and formation energy", "method": {"name": "r²SCAN", "program": "dft", "known_error": "On compounds of Pa to Cm in our tests, with or without rVV10, it missed over 50 measured formation enthalpies by 0.07 to 0.08 eV per atom and 147 volumes by 2.2% on average."}, "notes": ["DFT took every step of the relaxation. No distortion of lower symmetry was looked for, except any that an order of spins or orbitals brings, so the crystal may be unstable against one.", "The values with spin–orbit coupling rest on a further run, with no atom moved and the spins started along c. All the others leave it out. With Pa to Cm we haven't tested the coupling's effect on the formation energy against measurement, and it can differ much between functionals and between programs.", "The hull is built from a list of measured and predicted phases of these elements, in the same method. Most of those were relaxed by a learned potential and then loosely by DFT, which in a few left the potential's cell as it was.", "In our tests the cohesive energies of 22 transition metals missed by 0.4 eV per atom on average, and a compound carries its elements' errors in proportion.", "In our tests the cohesive energies of Th to Cm missed by up to 1 eV per atom.", "The density takes Cm's mass number as 247.", "A label such as O1 counts that element's sites, in the structure's order.", "The formation energy is relative to bcc Cs, antiferromagnetic distorted double hcp Cm, bcc W and O₂ molecules.", "Rough estimates, from structures that learned potentials relaxed, put some other structures of this formula higher, and DFT didn't calculate them.", "Nearly all the compounds of Cm from which the hull is built are copies of like elements' compounds, so a missing competing phase is likelier than usual.", "Curium has no stable isotope, so this crystal is radioactive.", "In a wide-gap oxide of Ti, V, Nb, Ta, Mo or W, the gap in r²SCAN is typically 0 to 15% below the measured edge of absorption, by our tests.", "With spin–orbit coupling a gap in r²SCAN is usually too narrow, so it needn't be nearer the real one than the gap without.", "r²SCAN can choose the wrong magnetic order, or give one to a crystal that really has none."], "structure": {"cell": {"a": 10.857, "b": 10.76, "c": 7.683, "beta": 130.32}, "sites": [["Cs", "4e", 0, 0.1959, 0.25], ["Cm", "4e", 0, 0.7735, 0.25], ["W", "8f", 0.1908, 0.4974, 0.7275], ["O", "8f", 0.0235, 0.3949, 0.9721], ["O", "8f", 0.1367, 0.0765, 0.7019], ["O", "8f", 0.1842, 0.4341, 0.4312], ["O", "8f", 0.2298, 0.1554, 0.1368]], "relaxed_in": "r²SCAN", "before_relaxation": {"source": "a guess, made by putting other elements into another crystal's structure, with its cell estimated from like compounds, by learned potentials and a fit to DFT's volumes", "space_group": "C2/c", "cell": {"a": 10.808, "b": 10.673, "c": 7.696, "beta": 130.36}, "sites": [["Cs", "4e", 0, 0.1982, 0.25], ["Cm", "4e", 0, 0.7756, 0.25], ["W", "8f", 0.191, 0.4941, 0.7177], ["O", "8f", 0.0205, 0.3925, 0.9687], ["O", "8f", 0.1366, 0.0811, 0.6993], ["O", "8f", 0.1835, 0.4372, 0.435], ["O", "8f", 0.2227, 0.1554, 0.1313]]}}, "values": {"formation_energy_eV_per_atom": -2.7, "energy_above_hull_meV_per_atom": 0, "cohesive_energy_eV_per_atom": 6.29, "band_gap_eV": 3.65, "gap_is_direct": false, "least_direct_gap_eV": 3.7, "density_g_per_cm3": 8.5, "volume_Å3_per_atom": 14.26, "magnetic_order": "antiferromagnetic", "kind_of_order_is_decided_in_this_method": true, "net_moment_μB_per_formula_unit": 0.0, "formation_energy_with_spin_orbit_eV_per_atom": -2.683, "band_gap_with_spin_orbit_eV": 3.02, "dimensions_of_bonding": 3, "is_polar": false, "nearest_neighbours_Å": {"W–O": 1.77, "Cm–O": 2.38, "Cs–O": 2.97}, "neighbours": {"Cs": "12 O at 2.97 to 3.41 Å [2 more O at 3.93 Å]", "Cm": "8 O (6 at 2.38 to 2.46 and 2 at 2.77 Å)", "W": "6 O at 1.77 to 2.33 Å [WO₆ octahedron, uneven bonds, angles 73 to 104°]", "O1": "2 W at 1.97 and 2.09 Å (107° apart), 1 Cm at 2.39 Å and 1 Cs at 3.15 Å", "O2": "1 W at 1.79 Å, 1 Cm at 2.38 Å and 2 Cs at 3.04 and 3.41 Å", "O3": "2 W at 1.77 and 2.33 Å (138° apart) and 2 Cs at 2.97 and 2.98 Å", "O4": "1 W at 1.84 Å, 2 Cm at 2.46 and 2.77 Å and 1 Cs at 3.16 Å"}, "shortest_distances_of_other_pairs_Å": {"W–W": 3.26, "Cm–W": 3.64, "Cs–W": 3.81, "Cs–Cm": 3.86}, "lowest_mixture_of_other_formulas": [{"formula": "Cs6W11O36", "space_group": "R-3c", "share_of_atoms": 0.552, "formation_energy_eV_per_atom": -2.405}, {"formula": "Cm2WO6", "space_group": "C2/c", "share_of_atoms": 0.375, "formation_energy_eV_per_atom": -3.13, "structure_is_by_analogy": true}, {"formula": "Cs2WO4", "space_group": "Pnma", "share_of_atoms": 0.073, "formation_energy_eV_per_atom": -2.377, "structure_is_from": "the Materials Project"}], "energy_above_that_mixture_meV_per_atom": -25}, "notes_on_the_results": {"notes": ["Through its 8 O, Cm shares edges with 2 Cm and 2 W, and corners with 6 W. Through its 6 O, W shares edges with 1 Cm and 1 W, and corners with 3 Cm and 2 W (W–O–W 138°). That count leaves out Cs.", "The relaxed crystal is itself among the listed phases, one built by analogy with a form of CsSmW₂O₈.", "The band gap is indirect, from a point near k = (0.17, 0, 0.27) to a point near k = (0, 0.37, 0). The least direct gap lies at Γ. Here k is in the reciprocal axes of the conventional cell."]}, "run_times": {"relaxation_and_ground_state": ["r²SCAN single point, 7 runs (24 atoms, spin-polarised): from 21 s (3×3×3 k-mesh, light settings) to 57 s (24 k-points, light settings) on 4 vCPUs, summing to 4.3 min.", "r²SCAN single point, 9 runs (spin-polarised): from 10 s (48 atoms, 12 k-points, light settings) to 91 s (24 atoms, 5×5×5 k-mesh) on 16 vCPUs, summing to 5.4 min.", "r²SCAN relaxation (24 atoms, 3×3×3 k-mesh, spin-polarised, 11 steps): 68 s on 16 vCPUs (AMD EPYC).", "r²SCAN single point with band energies, 3 runs (24 atoms, spin-polarised): from 25 s (3×3×3 k-mesh, bands at 13 k-points) to 3.6 min (5×5×5 k-mesh, bands at 40 k-points) on 16 vCPUs, summing to 5.8 min.", "r²SCAN+SOC single point with band energies, 2 runs (24 atoms, 3×3×3 k-mesh): 6.2 min (bands at 13 k-points) and 18 min (with a search for the band edges over many further k-points) on 16 vCPUs.", "Together these used 10 vCPU-hours."]}}